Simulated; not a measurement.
{"formula": "Sc2Pd8P", "space_group": "Immm", "property": "electric field gradients and quadrupole couplings", "method": {"name": "r²SCAN", "program": "dft", "known_error": "In our tests on 74 crystals, 83 quadrupole couplings of various elements lay typically 10% from the measured ones, and within 25% four times in five, though small ones can be far off."}, "notes": ["The gradients are for atoms at rest. Vzz is the tensor's principal value of largest size. A coupling is the size of eQVzz/h, for the isotope's tabulated quadrupole moment Q (Stone, IAEA, INDC(NDS)-0833, 2021). A site's number counts its element's sites in the structure's order."], "caution": "Some of these results are doubtful; see the notes after them.", "structure": {"cell": {"a": 4.522, "b": 5.647, "c": 13.53}, "sites": [["Sc", "4i", 0, 0, 0.1884], ["Pd", "4g", 0, 0.2539, 0], ["Pd", "4j", 0.5, 0, 0.3102], ["Pd", "8l", 0, 0.2557, 0.3701], ["P", "2c", 0.5, 0.5, 0]], "relaxed_in": "r²SCAN", "starting_structure": "a calculated one from the Alexandria database"}, "values": {"sites": {"Sc": {"Vzz_1e21_V_per_m2": -1.19, "asymmetry": 0.19, "Vzz_axis": "along a", "isotope": "45Sc", "quadrupole_coupling_size_MHz": 6.35, "highest_NQR_line_MHz": 1.36}, "Pd1": {"Vzz_1e21_V_per_m2": null}, "Pd2": {"Vzz_1e21_V_per_m2": null}, "Pd3": {"Vzz_1e21_V_per_m2": null}, "P": {"Vzz_1e21_V_per_m2": 4.54, "asymmetry": 0.73}}}, "ground_state": {"method": "r²SCAN", "program": "dft", "energy_above_hull_meV_per_atom": 84, "magnetic_order": "none"}, "notes_on_the_results": {"notes": ["In 10²¹ V/m², Vzz comes out as −1.56 (asymmetry 0.70) at Pd1, +5.6 (asymmetry 0.22) at Pd2 and −2.68 (asymmetry 0.86) at Pd3. That isn't given as a value, since it's what is left of large parts that cancel, on which our codes have disagreed.", "At P, a coarser mesh of k-points may change the gradient by up to a quarter, or by 0.04 × 10²¹ V/m² where it is small.", "Where the asymmetry is near 1, Vzz's sign and axis say little."]}, "run_times": {"this_property": ["r²SCAN single point with electric field gradients (11 atoms, 1,125 k-points): 21 s on 16 vCPUs (Intel Xeon).", "r²SCAN single point with electric field gradients (11 atoms, 540 k-points): 37 s on 4 vCPUs (Intel Xeon).", "Together these used 8.1 vCPU-minutes."]}}